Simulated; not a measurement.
{"title": "the first reaction of H₂O₂ near the Si–Ge back bond of (*Ge)(*GeH)(*Si)SiH, on Si₀.₅Ge₀.₅(100)-(2×1), with one H on each dimer atom, at site 2", "sort": "an etchant's first reaction at a bond", "process": "chemical etching, by neutral molecules or atoms in a vacuum, with no ions, light or solvent", "equation": "the surface + H₂O₂(g) → H₂O (near the surface, with no covalent bond to it) + O (on its neighbour Ge41 and a further Ge46), with the surface's Ge36–Ge41 parted", "notation": "A star marks an atom that is bound to the rest of the solid, a dot a dangling bond, and (g) one molecule or atom in the gas.", "surface": "Si₀.₅Ge₀.₅(100)-(2×1), with one H on each dimer atom.", "molecules": ["H₂O₂, hydrogen peroxide"], "method": {"slab": "The slab was cut from the bulk crystal, with 7 atomic layers and an H-capped back. The lowest 2 layers and their H are held. For this record DFT relaxed all but the 32 held atoms of the slab's 80 (Ge₂₈Si₂₈H₂₄), in a periodic cell of 11.07 by 11.07 Å at 90° (1.22 nm²) that is 25 Å high. The cell's sides and the held atoms' places were set beforehand, with our DFT code, another plane-wave PAW code.", "dft": "Plane-wave PAW DFT in VASP 6.6.1, with a cutoff of 500 eV, a 2×2 mesh of k-points shifted from Γ by 0.5 and 0.5 of a step, Gaussian smearing of 0.01 eV and a dipole correction. Each gas is one molecule in a box, at the same cutoff. The PAW datasets are VASP's Ge_GW, Ge_d, H_GW, O_GW_new and Si, whose projectors are applied in real space on slabs. Of an element's two, the one with the d shell as valence is for its atoms in the bonds that the search named, those that leave, those bound to N, O or F before the step, and a gas's. Structures were converged on r²SCAN+rVV10's own forces, to 0.03 eV/Å unless a doubt says otherwise, by our optimiser, in which a learned potential only chooses the next point. Each energy is then a single point from a fresh start, with its total moment held at a whole number. Where a closed shell on a slab had orbitals that polarise easily, or a narrow gap, a start with opposed moments was tried too, and a triplet if that won, if the gap was narrow or, in r²SCAN+rVV10, if one atom had filled and empty levels close together. A molecule with a small gap was tried at other total moments. Other methods began from r²SCAN+rVV10's moments, and on a slab kept an open shell's total. The lowest state is given, and that search can miss a lower one. The values in HSE06-D3(BJ), rev-vdW-DF2 and RPBE are such single points on r²SCAN+rVV10's structures, and not those methods' own minima or saddles. RPBE has no dispersion term, so can put a state that dispersion binds, as it does a large adsorbed molecule, far too high. Short launches in RPBE start each run, seed its spins, and print the charges of r²SCAN+rVV10's orbitals, which they then hold still. Their energies and forces, of which VASP can warn, aren't used. HSE06's exact exchange is on VASP's coarser grid (PRECFOCK = Fast), which by an estimate puts about 1% of such cases off by 0.02 to 0.05 eV, or over 10% of a small value.", "search": "Paths were searched with the potential PET-MAD (PET-MAD-S 1.6, learned from r²SCAN without spin), with D3(BJ) added. From 3 choices of reacting atoms it relaxed 106 poses with the bonds half made, tried to climb from 16 of them to saddles, and drove the bonds from 10 other starts, and found 13 paths, repeats included. The choices were of these sorts: end on; side on. 6 of the lowest paths were then tried in DFT. The record gives one that runs downhill from the gas if there is one, and otherwise the lowest, preferring those without side reactions. Each saddle has a negative curvature in DFT, and was followed down on both sides. A lower path, or another reaction altogether, may exist. Any barrier between the gas and the path's start wasn't searched for in DFT. Beside those counts, a second search from 40 new starts, with another learned potential, offered DFT no further path. Paths that begin after some other reaction were refused. That was so for 1 of the first search's tries, so another reaction may come first.", "zero_point_terms": "They are harmonic, from the vibrations of 11 atoms at and around the reacting bonds, with all the others held. DFT's are from central differences of 0.03 Å, which soften the turning of an X–H, so that a free H₂'s or HF's reads up to about 200i cm⁻¹. "}, "known_errors": ["Where 17 saddles from the same search were set against experiments, mostly for small molecules on silicon and metals, r²SCAN+rVV10's energy from the gas was off by 0.38 eV on average (70% of their mean size), and too low in 16. Against seven measured activation energies of eliminations from silanes, halodisilanes and germanes in the gas, r²SCAN+rVV10 with zero-point terms was off by 0.18 eV on average (8%), and missed our mark on the changes between like reactions (0.28 eV off, or about 100% of their mean size). On those molecules ωB97M-V (7%) and CCSD(T) (5%) met our marks. The highest step of one atom's removal didn't predict the measured activation energies of eight whole etches of Si and SiO₂, and missed our mark. Three of those, all by halogens or their atoms, had a stage for which no path to a stable product was found, and the other five were off by 0.8 eV on average (about 80%). These checks, and any counts of repeated searches, are from calculations in our DFT code, another code. The quickest 26 of 28 steps that were searched afresh in both codes had the same sort of outcome, though in one a search found only a part of the path. Their r²SCAN+rVV10 barriers and other energies differed by a mean 0.018 eV (under 2%), and by at most 0.05 eV but for two reaction energies (0.13 and 0.28 eV), whose searches probably found different products. The other 2 weren't compared.", "In a random 44 steps with a whole barrier, a harder search from another seed moved that by a mean 0.04 eV (3%), and lowered no highest saddle by over 0.05 eV, but in two it found only a barrier 0.3 or 0.5 eV (5 or 48%) higher. Of eight with a partial or stray path, it lowered one by 1.05 eV (75% of those barriers' mean). Of 11 with no barrier, it gave a saddle in one. ", "Energies are electronic ones, extrapolated to no smearing, with no zero-point, thermal or entropy terms and no spin–orbit coupling. They hold for this slab and coverage, and the slab's size wasn't varied for this case.", "Only this bond was searched, so the etchant may react more easily at another. "], "doubts": ["The alloy is one random arrangement, with each layer half Ge and every dimer Si–Ge, whereas Ge gathers at a real face.", "Some of these results are doubtful; see the notes after them."], "reacting_bonds": {"mechanism_searched": "A search for the cleavage of just this bond found no path from the whole etchant and surface. So this one asked only for one O–O bond's parting beside it, and the equation tells what followed.", "how_the_search_began": "end on", "bonds_to_break": ["O81–O82"], "pairs_that_the_search_drew_together": ["Ge41–O81"]}, "outcome": "One saddle was found on the path.", "values": [{"quantity": "barrier", "definition": "The energy of the saddle less that of the adsorbed complex. The path itself starts 0.03 eV above the latter, and no barrier between those two was calculated.", "eV": {"r²SCAN+rVV10": 0.78, "HSE06-D3(BJ)": 1.2, "rev-vdW-DF2": 0.55, "RPBE": 0.72}, "agreement": "The slab's 3 methods with dispersion span 0.65 eV, or 83% of r²SCAN+rVV10's value.", "zero_point_term_to_add_eV": {"r²SCAN+rVV10": -0.09}}, {"quantity": "saddle's energy from the gas", "definition": "The energy of the saddle less that of the reactants apart. It's negative where the saddle lies below the gas's level.", "eV": {"r²SCAN+rVV10": 0.45, "HSE06-D3(BJ)": 0.91, "rev-vdW-DF2": 0.25, "RPBE": 0.81}, "agreement": "The slab's 3 methods with dispersion agree on the sign, and span 0.66 eV, or 147% of r²SCAN+rVV10's value. RPBE, without dispersion, has the same sign as r²SCAN+rVV10.", "zero_point_term_to_add_eV": {"r²SCAN+rVV10": -0.06}}, {"quantity": "reverse barrier", "definition": "The energy of the saddle less that of the path's end.", "eV": {"r²SCAN+rVV10": 1.88, "HSE06-D3(BJ)": 1.99, "rev-vdW-DF2": 1.94, "RPBE": 2.08}, "agreement": "The slab's 3 methods with dispersion span 0.11 eV, or 6% of r²SCAN+rVV10's value.", "zero_point_term_to_add_eV": {"r²SCAN+rVV10": -0.04}}, {"quantity": "largest rise", "definition": "Each method's own largest rise from one state to a later one, between the reactants and the products, among the states that it calculated. In r²SCAN+rVV10 it's from the adsorbed complex to the saddle.", "eV": {"r²SCAN+rVV10": 0.78, "HSE06-D3(BJ)": 1.2, "rev-vdW-DF2": 0.55, "RPBE": 0.81}, "agreement": "The slab's 3 methods with dispersion span 0.65 eV, or 83% of r²SCAN+rVV10's value.", "zero_point_term_to_add_eV": {"r²SCAN+rVV10": -0.09}}, {"quantity": "adsorption energy", "definition": "The energy of the adsorbed complex less that of the reactants apart. It's negative where the gas binds, before it reacts. Only places near the reacting sites were searched.", "eV": {"r²SCAN+rVV10": -0.32, "HSE06-D3(BJ)": -0.28, "rev-vdW-DF2": -0.3, "RPBE": 0.09}, "agreement": "The slab's 3 methods with dispersion agree on the sign, and span 0.04 eV, or 12% of r²SCAN+rVV10's value. RPBE, without dispersion, has the opposite sign to r²SCAN+rVV10.", "zero_point_term_to_add_eV": {"r²SCAN+rVV10": 0.03}}, {"quantity": "reaction energy", "definition": "The energy of the path's end less that of the reactants apart. It's negative where the step releases energy. The product is the minimum in which this path ends, and may not be the lowest.", "eV": {"r²SCAN+rVV10": -1.43, "HSE06-D3(BJ)": -1.08, "rev-vdW-DF2": -1.69, "RPBE": -1.27}, "agreement": "The slab's 3 methods with dispersion agree on the sign, and span 0.61 eV, or 43% of r²SCAN+rVV10's value. RPBE, without dispersion, has the same sign as r²SCAN+rVV10.", "zero_point_term_to_add_eV": {"r²SCAN+rVV10": -0.03}}], "rate_constants": {"about": "log₁₀ of rates in s⁻¹ over one saddle at one site, by harmonic transition-state theory. Each takes its method's energies, and r²SCAN+rVV10's quantum vibrations of the atoms that the zero-point terms cover, with those under 50 cm⁻¹ raised to that. The spread is that of the methods with dispersion. It isn't the whole error, since tunnelling, other paths, anharmonic motion and the other atoms' entropy are left out. None is given where a barrier is too low for the theory, or from a molecule that the method binds by under 3kT. They haven't been checked against measurements, and aren't rates of growth or etching.", "tables": [{"of": "From the gas over the saddle. It's for a free site and an ideal gas at 1 Torr, and holds while adsorbed molecules mostly desorb again. None is given where they would mostly fill the site.", "rates": [{"celsius": 25, "log10_per_second": {"r²SCAN+rVV10": -4.4, "HSE06-D3(BJ)": -12.2, "rev-vdW-DF2": -1.0, "RPBE": -10.4}, "spread_in_decades": 11.2}, {"celsius": 250, "log10_per_second": {"r²SCAN+rVV10": -1.2, "HSE06-D3(BJ)": -5.6, "rev-vdW-DF2": 0.8, "RPBE": -4.6}, "spread_in_decades": 6.4}, {"celsius": 600, "log10_per_second": {"r²SCAN+rVV10": 0.8, "HSE06-D3(BJ)": -1.9, "rev-vdW-DF2": 2.0, "RPBE": -1.3}, "spread_in_decades": 3.9}]}, {"of": "From the adsorbed complex over the saddle. The molecule can desorb instead, so this doesn't rank gases by how readily they react.", "rates": [{"celsius": 25, "log10_per_second": {"r²SCAN+rVV10": 0.6, "HSE06-D3(BJ)": -6.5, "rev-vdW-DF2": 4.4, "RPBE": null}, "spread_in_decades": 10.9}, {"celsius": 250, "log10_per_second": {"r²SCAN+rVV10": 5.7, "HSE06-D3(BJ)": 1.7, "rev-vdW-DF2": 7.9, "RPBE": null}, "spread_in_decades": 6.2}, {"celsius": 600, "log10_per_second": {"r²SCAN+rVV10": 8.5, "HSE06-D3(BJ)": 6.1, "rev-vdW-DF2": 9.9, "RPBE": null}, "spread_in_decades": 3.8}]}, {"of": "Backwards from the path's end over the saddle. ", "rates": [{"celsius": 25, "log10_per_second": {"r²SCAN+rVV10": -19.4, "HSE06-D3(BJ)": -21.2, "rev-vdW-DF2": -20.4, "RPBE": -22.7}, "spread_in_decades": 1.8}, {"celsius": 250, "log10_per_second": {"r²SCAN+rVV10": -6.0, "HSE06-D3(BJ)": -7.0, "rev-vdW-DF2": -6.5, "RPBE": -7.9}, "spread_in_decades": 1.0}, {"celsius": 600, "log10_per_second": {"r²SCAN+rVV10": 1.2, "HSE06-D3(BJ)": 0.6, "rev-vdW-DF2": 0.9, "RPBE": 0.1}, "spread_in_decades": 0.6}]}]}, "notes": ["HSE06-D3(BJ)'s values, and any that build on them, are less sure for the path's end, where r²SCAN+rVV10's gap is under 0.3 eV, since exact exchange on so few k-points can open a false gap."], "states": {"about": "All of these are r²SCAN+rVV10's, unless a key names another method. An atom's number is its place in the cell, and a bonded neighbour is any atom within about 1.3 times the sum of the covalent radii, which at a saddle can be a mere contact. Energies count from the surface before the step, with any arriving gas far away. An imaginary wavenumber is from DFT's curvature along a direction that the optimiser's model gave, so its size is roughly a lower limit. Stiff vibrations are the harmonic ones above 1300 cm⁻¹, of the atoms around the reacting bonds alone. An atom's moment is that within its Voronoi cell. A slab's gap and edges are those of the whole thin slab at its k-points, surface states and underside included, so they aren't the material's own. Those points omit Γ, so they can overstate even the slab's gap, and serve only to compare states. Where a molecule has no bound empty level, its LUMO is a state of its box. The dipole is the whole cell's, and is positive where its positive end is on top. Bader's charges are left out where their basins were doubtful, and on a slab with covalent bonds between like atoms, where their signs can mislead. Hirshfeld's are on another scale, and are usually several times smaller. ", "in_order": [{"state": "the surface before the step", "is": "a minimum", "stiff_vibrations_per_cm": [2083, 2156], "bonded_neighbours_Å": {"Ge41": "Si49 2.40, Ge36 2.43, Ge56 2.45, Ge33 2.45"}, "hirshfeld_charges_e": {"Ge41": -0.01}, "gap_eV": {"r²SCAN+rVV10": 1.68, "HSE06-D3(BJ)": 2.07}, "band_edges_from_the_vacuum_eV": {"r²SCAN+rVV10": {"highest_filled": -5.06, "lowest_empty": -3.38}, "HSE06-D3(BJ)": {"highest_filled": -5.26, "lowest_empty": -3.19}}, "dipole_e_Å": 0.01}, {"state": "the arriving gas", "is": "a molecule of H₂O₂", "lengths_Å": {"O81–O82": 1.45}, "stiff_vibrations_per_cm": [1326, 1430, 3721, 3733], "bonded_neighbours_Å": {"O81": "H83 0.97, O82 1.45", "O82": "H84 0.97, O81 1.45"}, "hirshfeld_charges_e": {"O81": -0.16, "O82": -0.16}, "homo_lumo_gap_eV": {"r²SCAN+rVV10": 5.91, "HSE06-D3(BJ)": 7.35}}, {"state": "the adsorbed complex", "is": "a minimum off the path, the lowest that was found with the gas whole, which may lie at another site", "energy_eV": -0.32, "lengths_Å": {"O81–O82": 1.45, "H83–H78": 1.81, "H84–H73": 2.03}, "stiff_vibrations_per_cm": [1347, 1414, 2099, 2103, 3596, 3651], "bonded_neighbours_Å": {"H73": "Si49 1.50", "H78": "Ge54 1.56", "O81": "H83 0.97, O82 1.45", "O82": "H84 0.97, O81 1.45", "H83": "O81 0.97", "H84": "O82 0.97"}, "hirshfeld_charges_e": {"H73": -0.07, "H78": -0.06, "O81": -0.15, "O82": -0.13, "H83": 0.12, "H84": 0.12}, "gap_eV": {"r²SCAN+rVV10": 1.68, "HSE06-D3(BJ)": 2.06}, "dipole_e_Å": -0.1}, {"state": "the path's start", "is": "a minimum", "energy_eV": -0.29, "lengths_Å": {"O81–O82": 1.46, "Ge41–O81": 3.27}}, {"state": "the saddle", "is": "a saddle", "energy_eV": 0.45, "lengths_Å": {"O81–O82": 1.86, "Ge41–O81": 2.17}, "imaginary_wavenumber_per_cm": 489, "stiff_vibrations_per_cm": [2074, 2111, 3720, 3739], "bonded_neighbours_Å": {"Ge41": "O81 2.17, Si49 2.43, Ge56 2.45, Ge33 2.48, Ge36 2.62", "O81": "H83 0.97, Ge41 2.17", "O82": "H84 0.97"}, "hirshfeld_charges_e": {"Ge41": 0.05, "O81": -0.19, "O82": -0.23}, "moments_muB": {"cell": 0.0, "O82": 0.38, "Ge36": -0.15}, "gap_eV": {"r²SCAN+rVV10": 0.51, "HSE06-D3(BJ)": 0.76}, "dipole_e_Å": -0.13}, {"state": "the path's end", "is": "a minimum", "energy_eV": -1.43, "lengths_Å": {"O81–O82": 2.76, "Ge41–O81": 1.83}, "stiff_vibrations_per_cm": [1646, 2075, 2167, 3465, 3834], "bonded_neighbours_Å": {"Ge41": "O81 1.83, Si49 2.43, Ge56 2.47, Ge33 2.53", "O81": "Ge41 1.83, Ge46 1.90", "O82": "H84 0.96, H83 0.98"}, "hirshfeld_charges_e": {"Ge41": 0.13, "O81": -0.32, "O82": -0.33}, "moments_muB": {"cell": 0.0, "Ge36": -0.28, "Ge38": 0.21}, "gap_eV": {"r²SCAN+rVV10": 0.26, "HSE06-D3(BJ)": 0.4}, "dipole_e_Å": -0.36, "other_bonds_since_the_reactants": "Ge46–O81 and O82–H83 formed, and Ge36–Ge41 and O81–H83 parted"}]}, "structures": {"about": "Positions in Å of the reacting groups and the atoms that hold them, with the vacuum along +z. The minima and saddles are r²SCAN+rVV10's. The slab is periodic in its plane, so two bonded atoms may be printed a cell apart.", "the path's start": "Ge33 2.72 5.49 12.63; Ge36 5.54 2.77 12.37; Ge41 4.22 4.07 13.95; Ge46 1.30 6.98 13.96; Si49 6.08 5.06 15.09; Ge56 3.26 2.17 15.16; O81 2.86 5.60 16.50; O82 2.41 6.09 17.79; H83 3.83 5.60 16.62; H84 2.02 5.28 18.15", "the saddle": "Ge33 2.72 5.48 12.62; Ge36 5.51 2.82 12.43; Ge41 4.13 4.17 14.19; Ge46 1.31 6.97 13.99; Si49 6.20 5.04 15.11; Ge56 3.26 2.12 15.18; O81 3.27 5.40 15.76; O82 2.22 6.06 17.14; H83 4.02 5.58 16.35; H84 1.88 5.18 17.34", "the path's end": "Ge33 2.76 5.45 12.50; Ge36 5.56 2.75 12.33; Ge41 3.89 4.43 14.53; Ge46 1.62 6.67 14.44; Si49 6.11 5.12 15.22; Ge56 3.23 2.15 15.23; O81 2.78 5.54 15.46; O82 3.50 6.27 18.02; H83 3.21 5.98 17.13; H84 3.00 5.72 18.63"}, "notes_on_the_results": {"doubts": ["By the path's end, Ge36–Ge41 and O81–H83 parted too. The search didn't ask for that, and the energies include it.", "The single point of the path's end has a force of 0.26 eV/Å, where the run that made its structure had 0.03."]}, "run_times": ["search for the step's paths with the learned potential PET-MAD and D3(BJ), 2 runs (84 atoms): 2,480 to 4,774 s each on 16 vCPUs (AMD EPYC).", "starts for a second search with the learned potential PET-MAD and D3(BJ), 2 runs (84 atoms): 148 to 253 s each on 8 vCPUs (AMD EPYC, Intel Xeon).", "searches for saddles and their ends with a learned potential, and not DFT, 2 runs (84 atoms): 55 to 181 s each on one shared H100.", "search for the lowest product with the learned potential PET-MAD and D3(BJ) (84 atoms): 325 s on 16 vCPUs (AMD EPYC).", "r²SCAN+rVV10 relaxation in VASP, with the learned potential PET-MAD choosing the steps, 8 runs (80 to 84 atoms): 337 to 965 s each on 32 vCPUs (AMD EPYC, Intel Xeon).", "r²SCAN+rVV10 single point in VASP, after a rough start in RPBE, 14 runs (80 to 84 atoms): 219 to 2,507 s each on 32 vCPUs (AMD EPYC, Intel Xeon).", "r²SCAN+rVV10 relaxation of a molecule in VASP, with the learned potential PET-MAD choosing the steps (4 atoms): 272 s on 8 vCPUs (AMD EPYC).", "r²SCAN+rVV10 single point of a molecule in VASP, after a rough start in RPBE (4 atoms): 99 s on 8 vCPUs (AMD EPYC).", "rev-vdW-DF2 single point of a molecule in VASP, after a rough start in RPBE (4 atoms): 37 s on 8 vCPUs (AMD EPYC).", "RPBE single point of a molecule in VASP, after a rough start in RPBE (4 atoms): 22 s on 8 vCPUs (AMD EPYC).", "HSE06-D3(BJ) single point of a molecule in VASP, after a rough start in RPBE (4 atoms): 30 s on 8 vCPUs (AMD EPYC).", "rev-vdW-DF2 single point in VASP, after a rough start in RPBE, 3 runs (80 to 84 atoms): 221 to 470 s each on 16 vCPUs (AMD EPYC, Intel Xeon).", "RPBE single point in VASP, after a rough start in RPBE, 3 runs (80 to 84 atoms): 161 to 238 s each on 16 vCPUs (AMD EPYC, Intel Xeon).", "HSE06-D3(BJ) single point in VASP, after a rough start in RPBE, 5 runs (80 to 84 atoms): 468 to 8,883 s each on 32 vCPUs (AMD EPYC, Intel Xeon).", "r²SCAN+rVV10 force constants by finite differences in VASP, 6 runs (80 to 84 atoms): 3,477 to 14,627 s each on 32 vCPUs (AMD EPYC, Intel Xeon).", "r²SCAN+rVV10 force constants by finite differences in VASP (4 atoms): 442 s on 8 vCPUs (AMD EPYC).", "r²SCAN+rVV10 search for saddles and their ends in VASP, with the learned potential PET-MAD choosing the steps, 2 runs (84 atoms): 8,497 to 29,475 s each on 32 vCPUs (AMD EPYC).", "rev-vdW-DF2 single point in VASP, after a rough start in RPBE, 2 runs (84 atoms): 723 to 1,160 s each on 32 vCPUs (AMD EPYC).", "RPBE single point in VASP, after a rough start in RPBE, 2 runs (84 atoms): 826 to 1,288 s each on 32 vCPUs (AMD EPYC).", "search for open lines to the bond with the learned potential PET-MAD and D3(BJ) (84 atoms): 667 s on 16 vCPUs (AMD EPYC).", "search for an intact product with the learned potential PET-MAD and D3(BJ) (84 atoms): 675 s on 16 vCPUs (AMD EPYC)."]}